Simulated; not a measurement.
{"formula": "TlBr", "space_group": "Pm-3m", "property": "the optical frequencies, with the atoms that move in each", "method": {"name": "lattice dynamics at Γ, starting from the crystal as relaxed in LAK", "program": "VASP 6.6.1", "run_in": "LAK", "as_run": ["VASP calculated the vibrations at Γ from displacements in LAK, for the relaxed crystal."], "in_general": "The harmonic frequencies at the zone centre of the primitive cell are calculated in the ground state's own method and magnetic order, for a metal or an insulator. They leave out the longitudinal shift, anharmonicity and the rest of the zone, so they can't show that a crystal is stable. Against 15 or more crystals' measurements, r²SCAN's and HSE06's highest frequency was typically 2 or 3% off, more if soft. Our DFT code gives the force constants, or VASP the forces on displaced atoms, from which our own scripts take them. The scripts impose the crystal's symmetry and the acoustic sum rule, and find the modes."}, "notes": ["VASP calculated the vibrations at Γ from displacements in LAK, for the relaxed crystal."], "structure": {"cell": {"a": 4.089}, "sites": [["Tl", "1a", 0, 0, 0], ["Br", "1b", 0.5, 0.5, 0.5]], "relaxed_in": "LAK", "starting_structure": "a measured one from the Crystallography Open Database"}, "values": {"lowest_optical_vibration_at_Γ_in_cm⁻¹": 33, "highest_vibration_at_Γ_without_the_longitudinal_shift_in_cm⁻¹": 33}, "notes_on_the_results": {"notes": ["Optical vibrations at Γ in cm⁻¹: 33 (×3). Its kinetic energy is 72% Br and 28% Tl. In a polar crystal these are the transverse frequencies.", "Each element's frequency in cm⁻¹, if one of its atoms moved in every primitive cell, all in step, with the other atoms held, as a root mean square over sites and directions: Tl 17 and Br 28. The root mean square of all the frequencies at Γ, with the three acoustic ones as zero, is 23 cm⁻¹."]}, "run_times": {"this_calculation": ["VASP, LAK forces in one displaced cell for Γ phonons, 2 runs (2 atoms, 256 k-points): 25 to 29 s each on 16 vCPUs (AMD EPYC)."]}}